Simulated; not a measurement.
{"material": "amorphous Si₈₇Al₁₃ oxynitride with 76% N", "nominal_atomic_percent": {"Al": 5.41, "N": 44.36, "O": 14.01, "Si": 36.22}, "how_its_cells_were_made": "The learned potential PET-MAD-S 1.6 cooled 6 melts of about 102 atoms (starting temperature 3700 to 4200 K) at 82 to 92 K/ps, with its pressure corrected to DFT's, to 45% of their starting temperature, and then to 300 K in a few ps. VASP, in r²SCAN+rVV10 without spin, then relaxed each glass's atoms and volume at 0 K. Springs kept the hot anions from pairing. So fast a quench leaves more disorder than a real glass has, and the composition may really crystallise or unmix.", "cells": 6, "density": {"method": "The volume that VASP's r²SCAN+rVV10 gave after the learned potential's quench.", "known_error": "It was 4% from the measured density (root mean square) in 45 oxide glasses and dense films.", "g_per_cm3": 2.95}, "thermal_conductivity": {"method": "Calculated by the harmonic theory of Allen and Feldman, in r²SCAN+rVV10 without spin, by our plane-wave PAW DFT code. That relaxed each cell's atoms again at its volume, to 0.003 eV/Å, and found its force constants by perturbation theory, at 500 eV and Γ. They were interpolated to 4×4×4 wavevectors, with the long-ranged forces of the Born charges. A mode's diffusivity sums its couplings to the others by the heat flux, and we gave that sum's delta function a Gaussian's standard deviation of 1.7 to 1.8 meV, which is four spacings of the lower half of the modes. The modes have Bose–Einstein statistics, and the structure is frozen at every temperature. Anharmonicity, the long free paths of sound waves, any electrons' heat and a film's interfaces are left out.", "known_error": "It usually reads low, and it failed its check on films. For about 55 bulk oxide glasses at room temperature, it gave a median 0.8 of the measured value, and 0.65 to 1.1 for eight in ten. About a quarter of those were measured as diffusivities, which we multiplied by our own heat capacities. For 19 oxide and nitride films the median was 0.8 too, but that range was 0.5 to 1.6, and it predicted the changes between one laboratory's films no better than assuming none. In–Zn and In–Ga–Zn oxides read 0.45 to 0.75, and no oxide of Hf or Zr could be checked. Other temperatures are nearly unchecked, and the cold values can be much lower still, as Si₃N₄'s was at 100 K.", "numerical_tests": "In tests on three to fourteen oxide cells each, other k-points, a higher cutoff or HSE06 moved the value at 300 K by under 2%. Twice the atoms moved Al₂O₃'s by 2%, and SiO₂'s by −1 ± 8%. VASP's force constants, with our own sum, agreed within 3% in two cells.", "cautions": ["Some of these results are doubtful; see the notes after them."], "at_300_k_w_per_m_k": 1.35, "its_standard_error_over_the_cells": 0.02, "by_cell_at_300_k_w_per_m_k": {"1": 1.4, "2": 1.3, "3": 1.31, "4": 1.43, "5": 1.38, "6": 1.3}, "thermal_diffusivity_at_300_k_mm2_per_s": 0.656, "by_temperature_w_per_m_k": {"100 K": 0.493, "150 K": 0.8, "200 K": 1.04, "250 K": 1.22, "300 K": 1.35, "400 K": 1.54, "500 K": 1.65, "600 K": 1.72}, "notes_on_the_results": {"cautions": ["In every cell, halving or doubling the Gaussian changes the value at 100 K by 12 to 16%."]}}, "minimum_thermal_conductivity": {"method": "Cahill and Pohl's formula, for comparison, with the speeds of sound from Voigt's averages of VASP's r²SCAN+rVV10 elastic constants. For those a learned potential proposed how the ions follow a strain.", "known_error": "For about 75 oxides and nitrides, the value at 300 K was a median 1.0 times the measured one, and 0.7 to 1.6 for eight in ten. Such cells' Young's moduli average about a fifth under the measured ones, so the speeds are probably a tenth low.", "longitudinal_and_transverse_speeds_km_per_s": [9.39, 5.36], "at_300_k_w_per_m_k": 1.5, "at_high_temperature_w_per_m_k": 2.2}, "thermodynamics": {"method": "Our harmonic sums over the same r²SCAN+rVV10 modes of our DFT code, at constant volume.", "known_error": "They weren't checked against measurements. They leave out anharmonicity, expansion, the glass transition and the configurational entropy.", "heat_capacity_j_per_g_k": {"100 K": 0.175, "150 K": 0.328, "200 K": 0.47, "250 K": 0.594, "300 K": 0.7, "400 K": 0.858, "500 K": 0.962, "600 K": 1.03}, "vibrational_entropy_at_300_k_j_per_k_and_mole_of_atoms": 10.7, "zero_point_energy_mev_per_atom": 109.0}, "vibrations": {"method": "Our sums over the same harmonic r²SCAN+rVV10 modes and Allen–Feldman diffusivities of our DFT code, with the cells pooled. A participation ratio is 1 where all atoms share a mode's energy equally.", "known_error": "They weren't checked against measurements. In four cells of various glasses, VASP's wavenumbers agreed within about 5 cm⁻¹ (root mean square). So small a cell describes the lowest band poorly, and overstates a localised mode's participation ratio.", "columns": ["per cent of the modes", "their mean diffusivity in mm²/s", "per cent of the conductivity at 300 K", "their mean participation ratio at Γ", "per cent of the infrared intensity at Γ, by the Born charges of every cell"], "by_wavenumber_per_cm": {"0 to 100": [1.1, 2.414, 7.2, 0.13, 0.1], "100 to 200": [7.9, 0.972, 19.8, 0.45, 0.7], "200 to 300": [11.9, 0.789, 22.6, 0.47, 1.5], "300 to 400": [13.3, 0.713, 20.4, 0.5, 3.4], "400 to 500": [12.1, 0.578, 13.2, 0.48, 6.7], "500 to 600": [8.5, 0.502, 6.7, 0.44, 5.9], "600 to 700": [8.9, 0.391, 4.5, 0.39, 7.6], "700 to 800": [8.6, 0.227, 2.0, 0.29, 15.2], "800 to 900": [8.5, 0.216, 1.5, 0.23, 24.5], "900 to 1000": [8.1, 0.245, 1.2, 0.21, 17.6], "1000 to 1100": [6.1, 0.267, 0.8, 0.18, 10.9], "1100 to 1200": [4.0, 0.229, 0.3, 0.1, 4.9], "1200 to 1300": [1.0, 0.071, 0.0, 0.03, 1.2]}}, "dielectric_response": {"method": "Perturbation theory in r²SCAN+rVV10 by our DFT code, on a shifted 2×2×2 mesh, with the ions' part from the harmonic modes at Γ. One soft mode can dominate that part in a cell, so these are medians over every cell.", "known_error": "These weren't themselves checked against measurements. In 356 oxide cells both constants were a median 2% above those of a method in VASP, whose static constant erred by about 25% against measured oxides. That one was 1.6 to 1.8 times too high for five of nine films with much La or Zr, and only 0.4 to 0.6 of the four highest measured constants, those of Nb₂O₅, SrTa₂O₆, LaLuO₃ and a bismuth borate.", "electronic_dielectric_constant": 3.72, "static_dielectric_constant": 7.99, "mean_born_charges_e": {"Al": 2.75, "N": -2.37, "O": -2.0, "Si": 3.27}}, "run_times": ["r²SCAN+rVV10 relaxation, perturbation theory with a field and Allen–Feldman sums in our DFT code, 6 runs (101 to 103 atoms): 337 to 438 s each on 16 vCPUs (AMD EPYC)."]}